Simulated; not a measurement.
{"defect": "a vacancy of Si", "passivant": "2 H", "place": "3.4 Å into the Si from interface 1, Si(001) under Si₄O₅N₂", "stack": "Si₄O₅N₂ on Si(001)", "series": ["H at one Si vacancy (at Si94, a vacancy of Si) in a stack of Si₄O₅N₂ on Si(001), by the number of passivating atoms"], "model": "The clean cell has 236 atoms and is 11.5 × 11.5 Å in the plane. It repeats 18 Å of Si and 11 Å of amorphous Si₄O₅N₂, with no vacuum. In the plane the Si has r²SCAN's lattice constant (a = 5.444 Å). The film is one small, fully bonded network of about 2.4 g/cm³, which stands in for the glass. The channel's atoms with one, two and three bonds to O or N number 4, 4 and 1 at interface 1, and 4, 5 and 3 at interface 2. The cell is one of 48 networks that were annealed by switching bonds under a model of springs, with six H atoms on chosen sorts of site. The learned potential PET-MAD relaxed the lowest, and r²SCAN chose among eight for a low energy, a clean gap, a small field in the channel and a usual density. The cell was aged until 47 anneals and pushes with PET-MAD proposed nothing that r²SCAN put 0.01 eV lower. r²SCAN then relaxed its atoms and its period. A real interface has many local structures, and this is only one.", "method": "Plane-wave PAW DFT in our DFT code, with waves that fade out about a cutoff of 510 eV and end at 561, the one k-point (¼, ¼, ¼) and 0.01 eV of Gaussian smearing. The meta-GGA r²SCAN and the screened hybrid HSE06 each relaxed all the atoms, at a fixed lattice. The learned potential PET-MAD, which knows no charge, relaxed 66 starts of the bare defect and 54 with the passivant, and proposed their forms. Rough neutral single points, and then the relaxed states' orbitals, suggested which charges could be stable with the Fermi level between about -0.3 and 1.4 eV on HSE06's scale below. No charge past ±4 was tried, nor past ±2 in a cell that differs from the clean one only by an O atom or an added H. r²SCAN relaxed the likeliest forms, and any that were built by rule, with the charge +2, +1, 0, −1, −2, −3 or −4 when bare and +3, +2, +1, 0, −1 or −2 with the passivant. In each charge that the bare defect or the passivated one held, it also relaxed any new form among the lowest two that another learned potential found from those forms and 32 or more distortions. For the bare and the passivated defect that search had two rounds, whose starts and forms are counted together, repeats included. The second had more and other distortions, and handed up to twice as many forms to r²SCAN. In the end each charge's Gaussian was moved across the layers from the defect's centre, by its fitted dipole over that charge and by 4 Å at most. The dipole was fitted again there, and that correction is the one used unless it gave a lower energy. The forms were then ranked again. HSE06 relaxed the lowest of them, and further starts. Each charge's lowest state was then solved again with a free spin and a search for lower electronic states. A charge counts only if it stays at the defect, and its periodic images are removed by this study's own solution of Komsa and Pasquarello's model for layered dielectrics. The single points are only of the charges that HSE06 holds. So small a cell can't show a shallow level. A layer's band edges are calculated apart, in the same functional on a k-mesh, and lined up by the potential at its inner atoms. They are the bulk material's, and lack a thin layer's confinement, though a monolayer's are those of the lone sheet. A crystal's have r²SCAN's shift from spin–orbit coupling, which nothing else has, and a glass's lie in the tails of its bands. No energy has vibrations or temperature.", "known_errors": "Against 10 measured activation energies of H₂'s reaction with dangling bonds and of the H's loss, with zero-point terms, HSE06 was 0.35 eV off on average (16% of their size). That missed our marks, but beat predicting no change between like cases. The others' mean misses were: HISS 0.36 eV (17%), r²SCAN 0.39 eV (18%). At the Si and Ge of a channel, its barriers counted from H₂ in the gas were on average 0.33 eV too low (21%), and its energies to free an H atom 0.48 eV too high (18%). Some of the measured barriers count from H₂ dissolved in the oxide, which could move that first error by 0.1 eV (6%) either way. Those are all in Si, SiGe, SiC or SiO₂, and no other material's, passivant's or step's energy was checked. r²SCAN's anharmonic X–H stretches were on average 2.6% from 12 measured ones, some of them on free surfaces. That failed our check, as it did no better between like cases than predicting no change. Against 10 measured levels of dangling bonds at Si and SiC under SiO₂, HSE06 was 0.58 eV off on average (28% of the gap). That failed our check, as it did no better between like cases than predicting no change. On Si its +1/0 levels were on average 0.31 eV too low (28%), and its 0/−1 levels 0.13 eV too high (12%). On SiC those of a C adatom over a second-layer C, which may not be the measured centre, were 2.01 eV too high (62%). Against 46 measured levels of main-group defects in bulk crystals, placed in the middle of such stacks' channels, HSE06 gave a value for 43, and was 0.13 eV off on average (7% of the gap). That missed our marks, but beat predicting no change between like cases. Against 24 measured levels of transition metals placed likewise, HSE06 was 0.18 eV off on average (13% of the gap). That passed our check. Against 9 measured levels in insulators, which are less surely assigned, HSE06 gave a value for 7, and was 0.54 eV off on average (8% of the insulator's calculated gap), mostly too low. That missed our marks, but beat predicting no change between like cases. Against 36 measured valence offsets at insulators, HSE06 was 0.73 eV off on average (36% of their size), mostly too low. That missed our marks, but beat predicting no change between like cases. HSE06's isotropic hyperfine couplings were a median of 22% from 9 measured ones. That missed our marks, but beat predicting no change between like cases. A 4×4 k-mesh moved r²SCAN's formation energies of seven defects by up to 0.03 eV (about 1%) in a stack on Si that is 12 Å wide, and a Si vacancy's by 0.18 eV (about 5%) in one of 11 Å. The search for forms had one round unless the method says two, and it can miss a lower one, above all in a glass. After one round, a harder search put some charge over 0.1 eV lower in r²SCAN in 18 of 70 random defects, by 0.55 eV on average (19% of those formation energies) and up to 1.3. After two, a third round did so in 8 of 50 others, by 0.47 eV on average (23% of those formation energies) and up to 1.0. A state with fewer than two unpaired electrons had our DFT code's light search for lower electronic states, and its standard one lowered none of 180 such states. In 139 defects, VASP's r²SCAN levels on the same structures differed by 0.02 eV on average (0.8% of the first layer's HSE06 gap). In 73 cases drawn at random, a wider search from another seed found a passivated form over 0.1 eV lower in r²SCAN for 21, by up to 3.44 eV (74% of its binding energy). In 69 cases, VASP's r²SCAN binding energy on the same structures differed by 0.03 eV on average (0.5%).", "notes": ["The lone interstitial: In HSE06's charge +1 it brings the new bonds Si75–H237 and Si84–H237. In HSE06's charge −1 it brings the new bond Si75–H237.", "Where a charge has rebonded, that goes into its binding and reaction energies too.", "At a level outside the gap of Si, one of the two charges would in time give its carrier to those bands. It stays at the defect here, since this thin cell's gap is wider or its own atoms hold it.", "Bare: In HSE06's charge −3 every held start rebonded, so that the defect left the site at which it was made, or spread into the glass. A level to a charge that stayed includes that rearrangement, which needn't be undone when the carrier returns.", "Bare: In r²SCAN charge +2 lies 0.62 eV lower, by its relaxation alone, once the defect has moved to a site nearby, which isn't counted here.", "Bare: In r²SCAN charge +1 lies 0.54 eV lower, by its relaxation alone, once the defect has moved to a site nearby, which isn't counted here.", "Bare: In r²SCAN charge 0 lies 0.37 eV lower, by its relaxation alone, once the defect has moved to a site nearby, which isn't counted here.", "Bare: In r²SCAN charge −1 lies 0.28 eV lower, by its relaxation alone, once the defect has moved to a site nearby, which isn't counted here.", "Bare: In r²SCAN charge −2 lies 0.19 eV lower, by its relaxation alone, once the defect has moved to a site nearby, which isn't counted here.", "Bare: In charge −2 the atoms ended in different forms in HSE06 and r²SCAN, so part of their difference is one of structure.", "Bare: HSE06's charge 0 has opposed spins, and is a broken-symmetry state.", "The interstitial H that some binding energies count from isn't at the named place in every charge. In HSE06 its charge −1 lies 7.4 Å into the Si.", "Bare: In a separate study of the same states, a cell of twice the area moved HSE06's level −1/−2 by -0.13 eV (11% of the gap) and −2/−3 by +0.14 eV (13% of the gap). So the levels aren't converged to better than that."], "conventions": "Edges, levels and orbitals count from each functional's own valence edge of Si, where that layer comes nearest to the bare defect, though a lone interstitial inside that layer counts from the edge at its own place. A built-in field makes that edge vary with depth, which moves any energy that changes the charge. A binding energy is what it takes to remove the passivant, and a reaction energy is negative where passivation gives energy off. An energy at an edge or at mid-gap has the Fermi level there in Si, and each defect in its lowest held charge. Atoms keep their numbers in the clean stack, added ones follow those, and z runs across the layers. Each near atom is at its periodic image nearest the defect, so a bond may cross the cell's edge. An IAO charge is an atom's charge in our DFT code's intrinsic atomic orbitals.", "band_edges_eV": {"HSE06": {"Si": {"valence": 0.0, "conduction": 1.13}, "amorphous Si₄O₅N₂": {"valence": -2.5, "conduction": 3.5}}, "HISS": {"Si": {"valence": 0.0, "conduction": 1.41}, "amorphous Si₄O₅N₂": {"valence": -2.83, "conduction": 4.03}}, "TASK": {"Si": {"valence": 0.0, "conduction": 1.0}, "amorphous Si₄O₅N₂": {"valence": -2.38, "conduction": 4.24}}, "r²SCAN": {"Si": {"valence": 0.0, "conduction": 0.76}, "amorphous Si₄O₅N₂": {"valence": -2.11, "conduction": 2.93}}, "G₀W₀ from HSE06, in the bulk crystal, on HSE06's scale, with no like correction to the defect's levels": {"known_error": "G₀W₀'s edges aren't shown to be better than the hybrids'.", "Si": {"valence": -0.55, "conduction": 0.86}}}, "binding_energy_eV": {"against 2 free H atoms": {"with both in charge +2": {"HSE06": 6.2, "HISS": 6.51, "r²SCAN": 6.27}, "with both in charge +1": {"HSE06": 6.28, "HISS": 6.6, "r²SCAN": 6.35}, "with both in charge 0": {"HSE06": 6.5, "HISS": 6.65, "r²SCAN": 6.51}, "with both in charge −1": {"HSE06": 6.28, "HISS": 6.6, "r²SCAN": 6.37}, "with both in charge −2": {"HSE06": 6.0, "HISS": 6.33, "r²SCAN": 6.04}, "at the valence edge": {"HSE06": 6.43, "HISS": 6.6, "r²SCAN": 6.51}, "at mid-gap": {"HSE06": 6.5, "HISS": 6.65, "r²SCAN": 6.51}, "at the conduction edge": {"HSE06": 6.27, "HISS": 6.6, "r²SCAN": 6.37}}, "against 2 separate atoms of interstitial H, as found at one place 5.5 Å into the Si": {"at the valence edge, where HSE06 gives that the charge +1": {"HSE06": 3.32, "r²SCAN": 3.66}, "at mid-gap, where HSE06 gives that the charge +1": {"HSE06": 4.51, "r²SCAN": 4.42}, "at the conduction edge, where HSE06 gives that the charge −1": {"HSE06": 4.24, "r²SCAN": 4.42}}}, "reaction_energy_at_mid-gap_eV": {"exchanging atoms with H₂ molecules": {"HSE06": -1.97, "HISS": -2.13, "r²SCAN": -1.84}}, "effect on the gap of Si": {"bare, it has a deep level in the gap; with the passivant, it has a deep level in the gap": ["HSE06", "HISS", "TASK", "r²SCAN"]}, "lowest_held_charges_as_the_Fermi_level_rises_through_that_gap": {"bare": {"HSE06": ["+1", "0", "−1", "−2"], "HISS": ["+1", "0", "−1"], "TASK": ["0", "−1", "−2"], "r²SCAN": ["0", "−1"]}, "passivated": {"HSE06": ["0", "−1"], "HISS": ["+1", "0", "−1"], "TASK": ["0", "−1"], "r²SCAN": ["0", "−1"]}}, "charge_transition_levels_eV": {"bare": {"+2/+1": {"HSE06": -0.13, "HISS": -0.04, "TASK": -0.41, "r²SCAN": -0.25}, "+1/0": {"HSE06": 0.06, "HISS": 0.18, "TASK": -0.21, "r²SCAN": -0.12}, "0/−1": {"HSE06": 0.74, "HISS": 1.08, "TASK": 0.55, "r²SCAN": 0.53}}, "passivated": {"+2/+1": {"HSE06": -0.21, "HISS": -0.13, "TASK": -0.42}, "+1/0": {"HSE06": -0.15, "HISS": 0.12, "TASK": -0.44, "r²SCAN": -0.28}, "0/−1": {"HSE06": 0.95, "HISS": 1.14, "TASK": 0.82, "r²SCAN": 0.67}, "−1/−2": {"HSE06": 1.4, "HISS": 1.76, "TASK": 1.37, "r²SCAN": 1.15}}}, "agreement_of_the_functionals": {"spread_of_the_binding_energy_at_mid-gap": "0.15 eV, or 2% of HSE06's binding energy", "all_give_the_reaction_with_the_elements_one_sign": true}, "bare_at_mid-gap_in_HSE06": [{"charge": "0", "net_spin_moment_mu_B": 0, "atoms": [{"atom": "Si104", "bonds_angstrom": {"Si97": 2.385, "Si113": 2.423, "Si112": 2.473}, "bond_angles_degrees": [92.8, 98.2, 109.3], "iao_charge": -0.06, "iao_charge_in_the_clean_stack": -0.08}, {"atom": "Si84", "bonds_angstrom": {"Si77": 2.382, "Si96": 2.406, "Si75": 2.572}, "bond_angles_degrees": [93.3, 103.0, 109.7], "iao_charge": 0.02, "iao_charge_in_the_clean_stack": 0.01}, {"atom": "Si82", "bonds_angstrom": {"Si91": 2.337, "Si74": 2.338, "Si76": 2.342}, "bond_angles_degrees": [109.6, 111.1, 112.6], "iao_charge": -0.04, "iao_charge_in_the_clean_stack": 0.01}, {"atom": "Si102", "bonds_angstrom": {"Si110": 2.34, "Si95": 2.371, "Si111": 2.382}, "bond_angles_degrees": [95.3, 97.5, 122.1], "iao_charge": -0.14, "iao_charge_in_the_clean_stack": -0.08}], "distances_across_the_defect_angstrom": {"Si104–Si84": 2.79, "Si84–Si82": 3.78, "Si104–Si82": 3.87, "Si104–Si102": 3.88, "Si84–Si102": 3.9, "Si82–Si102": 4.21}, "largest_move_of_a_host_atom_angstrom": {"within 5 Å": 0.56, "beyond": 0.21}, "hirshfeld_spins": {"Si102": 0.49, "Si82": -0.48}, "localised_orbitals": [{"eV": -0.11, "spin": "up", "filling": 1.0, "share_on_the_near_atoms": 0.51, "largest_shares": {"Si102": 0.26, "Si114": 0.05, "Si109": 0.04, "Si110": 0.04}}, {"eV": -0.09, "spin": "down", "filling": 1.0, "share_on_the_near_atoms": 0.48, "largest_shares": {"Si82": 0.23, "Si88": 0.04, "Si65": 0.03}}, {"eV": 1.05, "spin": "up", "filling": 0.0, "share_on_the_near_atoms": 0.68, "largest_shares": {"Si82": 0.3, "Si104": 0.08, "Si84": 0.06}}, {"eV": 1.13, "spin": "down", "filling": 0.0, "share_on_the_near_atoms": 0.65, "largest_shares": {"Si102": 0.26, "Si84": 0.08, "Si104": 0.07, "Si75": 0.04}}, {"eV": 1.26, "spin": "up", "filling": 0.0, "share_on_the_near_atoms": 0.58, "largest_shares": {"Si84": 0.15, "Si104": 0.1, "Si82": 0.08, "Si75": 0.07}}], "included_correction_for_periodic_images_eV": 0.0}], "passivated_in_HSE06": [{"charge": "+2", "net_spin_moment_mu_B": 0, "atoms": [{"atom": "H237", "bonds_angstrom": {"Si104": 1.496}, "iao_charge": -0.1}, {"atom": "H238", "bonds_angstrom": {"Si82": 1.498}, "iao_charge": -0.1}, {"atom": "Si104", "bonds_angstrom": {"H237": 1.496, "Si112": 2.337, "Si113": 2.338, "Si97": 2.348}, "bond_angles_degrees": [101.8, 101.8, 111.5, 111.9, 114.6, 115.7], "iao_charge": 0.02, "iao_charge_in_the_clean_stack": -0.08}, {"atom": "Si84", "bonds_angstrom": {"Si77": 2.306, "Si75": 2.356, "Si96": 2.369}, "bond_angles_degrees": [111.1, 118.6, 123.5], "iao_charge": 0.21, "iao_charge_in_the_clean_stack": 0.01}, {"atom": "Si82", "bonds_angstrom": {"H238": 1.498, "Si74": 2.341, "Si76": 2.349, "Si91": 2.36}, "bond_angles_degrees": [104.9, 108.3, 109.8, 110.9, 111.1, 111.6], "iao_charge": 0.1, "iao_charge_in_the_clean_stack": 0.01}, {"atom": "Si102", "bonds_angstrom": {"Si111": 2.322, "Si95": 2.341, "Si110": 2.342}, "bond_angles_degrees": [104.0, 107.1, 135.5], "iao_charge": 0.11, "iao_charge_in_the_clean_stack": -0.08}], "distances_across_the_defect_angstrom": {"Si104–Si82": 4.21, "Si104–Si84": 4.26, "Si84–Si82": 4.27, "Si82–Si102": 4.56, "Si104–Si102": 4.58, "Si84–Si102": 4.76}, "new_bonds_angstrom": {"Si82–H238": 1.5, "Si104–H237": 1.5}, "largest_move_of_a_host_atom_angstrom": {"within 5 Å": 0.58, "beyond": 0.1}, "localised_orbitals": [{"eV": 0.05, "spin": "both", "filling": 0.0, "share_on_the_near_atoms": 0.63, "largest_shares": {"Si84": 0.32, "Si102": 0.07}}, {"eV": 0.34, "spin": "both", "filling": 0.0, "share_on_the_near_atoms": 0.58, "largest_shares": {"Si102": 0.33, "Si84": 0.07}}], "included_correction_for_periodic_images_eV": 0.22}, {"charge": "+1", "net_spin_moment_mu_B": 1, "atoms": [{"atom": "H237", "bonds_angstrom": {"Si104": 1.49}, "iao_charge": -0.09}, {"atom": "H238", "bonds_angstrom": {"Si102": 1.482}, "iao_charge": -0.09}, {"atom": "Si104", "bonds_angstrom": {"H237": 1.49, "Si97": 2.324, "Si112": 2.339, "Si113": 2.354}, "bond_angles_degrees": [103.8, 104.9, 106.5, 110.4, 114.9, 116.5], "iao_charge": 0.02, "iao_charge_in_the_clean_stack": -0.08}, {"atom": "Si84", "bonds_angstrom": {"Si77": 2.317, "Si75": 2.358, "Si96": 2.364}, "bond_angles_degrees": [110.6, 118.2, 121.3], "iao_charge": 0.14, "iao_charge_in_the_clean_stack": 0.01}, {"atom": "Si82", "bonds_angstrom": {"Si76": 2.327, "Si74": 2.332, "Si91": 2.334}, "bond_angles_degrees": [113.2, 114.9, 115.9], "iao_charge": 0.04, "iao_charge_in_the_clean_stack": 0.01}, {"atom": "Si102", "bonds_angstrom": {"H238": 1.482, "Si110": 2.351, "Si95": 2.364, "Si111": 2.368}, "bond_angles_degrees": [97.6, 98.1, 108.7, 112.8, 114.3, 123.2], "iao_charge": 0.02, "iao_charge_in_the_clean_stack": -0.08}], "distances_across_the_defect_angstrom": {"Si104–Si84": 4.2, "Si104–Si102": 4.28, "Si104–Si82": 4.3, "Si84–Si82": 4.34, "Si82–Si102": 4.39, "Si84–Si102": 4.43}, "new_bonds_angstrom": {"Si102–H238": 1.48, "Si104–H237": 1.49}, "largest_move_of_a_host_atom_angstrom": {"within 5 Å": 0.37, "beyond": 0.06}, "hirshfeld_spins": {"Si82": 0.38, "Si84": 0.19}, "hyperfine_couplings_MHz": [{"atom": "Si82", "isotope": "Si-29", "isotropic": -122.9, "principal_values": [-219.2, -75.2, -74.3]}, {"atom": "Si84", "isotope": "Si-29", "isotropic": -49.5, "principal_values": [-99.7, -25.4, -23.4]}, {"atom": "Si65", "isotope": "Si-29", "isotropic": -24.3, "principal_values": [-30.6, -21.3, -20.9]}, {"atom": "Si67", "isotope": "Si-29", "isotropic": -23.0, "principal_values": [-29.7, -19.7, -19.5]}], "localised_orbitals": [{"eV": 0.33, "spin": "down", "filling": 0.0, "share_on_the_near_atoms": 0.65, "largest_shares": {"Si84": 0.27, "Si82": 0.15, "H237": 0.04}}, {"eV": 0.34, "spin": "up", "filling": 0.0, "share_on_the_near_atoms": 0.67, "largest_shares": {"Si84": 0.28, "Si82": 0.15, "Si88": 0.05, "Si96": 0.05}}, {"eV": 0.96, "spin": "down", "filling": 0.0, "share_on_the_near_atoms": 0.58, "largest_shares": {"Si82": 0.24, "Si84": 0.13, "Si91": 0.04}}], "included_correction_for_periodic_images_eV": 0.06}, {"charge": "0", "net_spin_moment_mu_B": 0, "atoms": [{"atom": "H237", "bonds_angstrom": {"Si82": 1.488}, "iao_charge": -0.09}, {"atom": "H238", "bonds_angstrom": {"Si102": 1.49}, "iao_charge": -0.1}, {"atom": "Si104", "bonds_angstrom": {"Si97": 2.37, "Si113": 2.404, "Si112": 2.481}, "bond_angles_degrees": [93.5, 98.5, 111.8], "iao_charge": -0.05, "iao_charge_in_the_clean_stack": -0.08}, {"atom": "Si84", "bonds_angstrom": {"Si77": 2.37, "Si96": 2.386, "Si75": 2.588}, "bond_angles_degrees": [93.3, 103.1, 112.3], "iao_charge": 0.03, "iao_charge_in_the_clean_stack": 0.01}, {"atom": "Si82", "bonds_angstrom": {"H237": 1.488, "Si74": 2.339, "Si91": 2.34, "Si76": 2.347}, "bond_angles_degrees": [105.9, 106.5, 108.0, 110.5, 112.0, 113.5], "iao_charge": 0.1, "iao_charge_in_the_clean_stack": 0.01}, {"atom": "Si102", "bonds_angstrom": {"H238": 1.49, "Si110": 2.337, "Si111": 2.361, "Si95": 2.376}, "bond_angles_degrees": [96.1, 98.4, 108.2, 112.6, 114.8, 125.1], "iao_charge": 0.02, "iao_charge_in_the_clean_stack": -0.08}], "distances_across_the_defect_angstrom": {"Si104–Si84": 2.81, "Si84–Si82": 3.9, "Si104–Si82": 4.0, "Si104–Si102": 4.03, "Si84–Si102": 4.06, "Si82–Si102": 4.36}, "new_bonds_angstrom": {"Si82–H237": 1.49, "Si102–H238": 1.49}, "largest_move_of_a_host_atom_angstrom": {"within 5 Å": 0.55, "beyond": 0.23}, "localised_orbitals": [{"eV": 1.21, "spin": "both", "filling": 0.0, "share_on_the_near_atoms": 0.62, "largest_shares": {"Si84": 0.17, "Si104": 0.14, "Si75": 0.09, "Si71": 0.05}}], "included_correction_for_periodic_images_eV": 0.0, "near_atoms_angstrom": {"H237": [-0.58, 0.21, -0.87], "H238": [0.28, -0.47, 0.96], "Si104": [0.66, 2.09, 0.85], "Si102": [0.32, -1.89, 1.43], "Si84": [2.03, 0.72, -1.17], "Si82": [-1.81, 0.27, -1.71], "Si112": [-1.41, 2.28, 2.21], "Si95": [0.26, -3.51, -0.3], "Si91": [-3.63, 0.21, -0.24], "Si75": [2.01, -1.3, -2.8], "Si110": [-1.77, -2.42, 2.34], "Si74": [-1.77, -1.66, -3.04], "Si76": [-1.71, 2.23, -3.0], "O207": [1.98, 0.88, 3.51], "Si113": [2.27, 2.27, 2.63], "Si96": [4.12, 0.48, -0.05], "Si97": [0.31, 4.17, -0.24], "Si111": [2.4, -2.47, 2.38], "Si77": [2.12, 2.3, -2.93], "O224": [-2.06, -1.44, 3.63], "O223": [0.04, -0.57, 4.87]}}, {"charge": "−1", "net_spin_moment_mu_B": 1, "atoms": [{"atom": "H237", "bonds_angstrom": {"Si104": 1.484}, "iao_charge": -0.07}, {"atom": "H238", "bonds_angstrom": {"Si102": 1.479}, "iao_charge": -0.08}, {"atom": "Si104", "bonds_angstrom": {"H237": 1.484, "Si97": 2.328, "Si112": 2.331, "Si113": 2.341}, "bond_angles_degrees": [103.9, 103.9, 106.0, 112.7, 113.5, 116.9], "iao_charge": 0.01, "iao_charge_in_the_clean_stack": -0.08}, {"atom": "Si84", "bonds_angstrom": {"Si77": 2.348, "Si75": 2.375, "Si96": 2.464}, "bond_angles_degrees": [102.3, 105.0, 108.9], "iao_charge": -0.11, "iao_charge_in_the_clean_stack": 0.01}, {"atom": "Si82", "bonds_angstrom": {"Si76": 2.357, "Si74": 2.36, "Si91": 2.412}, "bond_angles_degrees": [101.3, 103.2, 105.2], "iao_charge": -0.17, "iao_charge_in_the_clean_stack": 0.01}, {"atom": "Si102", "bonds_angstrom": {"H238": 1.479, "Si110": 2.348, "Si111": 2.363, "Si95": 2.368}, "bond_angles_degrees": [97.2, 97.7, 107.4, 113.4, 115.5, 124.2], "iao_charge": 0.03, "iao_charge_in_the_clean_stack": -0.08}], "distances_across_the_defect_angstrom": {"Si84–Si82": 3.38, "Si104–Si84": 3.88, "Si104–Si82": 3.99, "Si84–Si102": 4.02, "Si82–Si102": 4.03, "Si104–Si102": 4.31}, "new_bonds_angstrom": {"Si102–H238": 1.48, "Si104–H237": 1.48}, "largest_move_of_a_host_atom_angstrom": {"within 5 Å": 0.22, "beyond": 0.06}, "hirshfeld_spins": {"Si84": 0.29, "Si82": 0.21, "Si96": 0.07, "Si91": 0.07}, "hyperfine_couplings_MHz": [{"atom": "Si84", "isotope": "Si-29", "isotropic": -445.9, "principal_values": [-507.5, -416.0, -414.2]}, {"atom": "Si82", "isotope": "Si-29", "isotropic": -366.5, "principal_values": [-407.5, -346.1, -345.8]}, {"atom": "Si96", "isotope": "Si-29", "isotropic": -83.7, "principal_values": [-92.9, -80.1, -78.1]}, {"atom": "Si91", "isotope": "Si-29", "isotropic": -67.1, "principal_values": [-74.8, -64.7, -61.7]}], "localised_orbitals": [{"eV": 0.19, "spin": "down", "filling": 1.0, "share_on_the_near_atoms": 0.52, "largest_shares": {"Si82": 0.17, "Si84": 0.12, "Si74": 0.04, "Si76": 0.04}}, {"eV": 0.67, "spin": "up", "filling": 1.0, "share_on_the_near_atoms": 0.68, "largest_shares": {"Si82": 0.2, "Si84": 0.2, "Si96": 0.07, "Si91": 0.07}}, {"eV": 1.5, "spin": "down", "filling": 0.0, "share_on_the_near_atoms": 0.59, "largest_shares": {"Si84": 0.18, "Si82": 0.14, "Si96": 0.06, "Si91": 0.06}}], "included_correction_for_periodic_images_eV": 0.07}, {"charge": "−2", "net_spin_moment_mu_B": 0, "atoms": [{"atom": "H237", "bonds_angstrom": {"Si104": 1.491}, "iao_charge": -0.06}, {"atom": "H238", "bonds_angstrom": {"Si102": 1.479}, "iao_charge": -0.07}, {"atom": "Si104", "bonds_angstrom": {"H237": 1.491, "Si97": 2.33, "Si112": 2.332, "Si113": 2.342}, "bond_angles_degrees": [103.1, 103.6, 105.3, 112.9, 115.8, 116.4], "iao_charge": 0.01, "iao_charge_in_the_clean_stack": -0.08}, {"atom": "Si84", "bonds_angstrom": {"Si77": 2.369, "Si75": 2.393, "Si96": 2.455}, "bond_angles_degrees": [97.2, 100.9, 105.8], "iao_charge": -0.23, "iao_charge_in_the_clean_stack": 0.01}, {"atom": "Si82", "bonds_angstrom": {"Si76": 2.37, "Si74": 2.371, "Si91": 2.392}, "bond_angles_degrees": [99.0, 100.7, 101.3], "iao_charge": -0.25, "iao_charge_in_the_clean_stack": 0.01}, {"atom": "Si102", "bonds_angstrom": {"H238": 1.479, "Si110": 2.348, "Si111": 2.366, "Si95": 2.369}, "bond_angles_degrees": [97.0, 97.5, 106.9, 113.9, 116.2, 124.1], "iao_charge": 0.03, "iao_charge_in_the_clean_stack": -0.08}], "distances_across_the_defect_angstrom": {"Si84–Si82": 3.26, "Si104–Si84": 3.75, "Si84–Si102": 3.87, "Si104–Si82": 3.88, "Si82–Si102": 3.91, "Si104–Si102": 4.28}, "new_bonds_angstrom": {"Si102–H238": 1.48, "Si104–H237": 1.49}, "largest_move_of_a_host_atom_angstrom": {"within 5 Å": 0.31, "beyond": 0.08}, "localised_orbitals": [{"eV": 0.38, "spin": "both", "filling": 1.0, "share_on_the_near_atoms": 0.47, "largest_shares": {"Si82": 0.12, "Si84": 0.09, "Si74": 0.03, "Si76": 0.03}}, {"eV": 1.29, "spin": "both", "filling": 1.0, "share_on_the_near_atoms": 0.7, "largest_shares": {"Si84": 0.2, "Si82": 0.17, "Si96": 0.07, "Si91": 0.07}}], "included_correction_for_periodic_images_eV": 0.26}], "hydrogen's_vibrations_in_r²SCAN": {"charge": "0", "stretches_with_only_that_bond's_atoms_moving_per_cm": [{"bond": "Si102–H238", "length_angstrom": 1.49, "with_H": {"harmonic": 2141, "anharmonic_fundamental": 2043}, "with_D": {"harmonic": 1540, "anharmonic_fundamental": 1490}}], "harmonic_modes_of_its_H_with_all_other_atoms_held_per_cm": [551, 578, 590, 632, 2103, 2149], "their_zero_point_energy_eV": {"H": 0.409, "D": 0.29}}, "higher_forms_with_the_passivant": {"charge +2": {"HSE06": [{"eV_higher": 0.13, "net_spin_moment_mu_B": 0, "new_bonds_angstrom": {"Si102–H238": 1.48, "Si104–H237": 1.5}}], "r²SCAN": [{"eV_higher": 0.13, "net_spin_moment_mu_B": 0, "new_bonds_angstrom": {"Si84–H238": 1.5, "Si104–H237": 1.49}}, {"eV_higher": 0.17, "net_spin_moment_mu_B": 0, "new_bonds_angstrom": {"Si82–H237": 1.5, "Si102–H238": 1.5}}]}, "charge +1": {"HSE06": [{"eV_higher": 0.06, "net_spin_moment_mu_B": 1, "new_bonds_angstrom": {"Si82–H238": 1.49, "Si104–H237": 1.49}}], "r²SCAN": [{"eV_higher": 0.07, "net_spin_moment_mu_B": 1, "new_bonds_angstrom": {"Si82–H238": 1.49, "Si104–H237": 1.49}}, {"eV_higher": 0.16, "net_spin_moment_mu_B": 1, "new_bonds_angstrom": {"Si84–H238": 1.49, "Si104–H237": 1.49}}]}, "charge 0": {"HSE06": [{"eV_higher": 0.2, "net_spin_moment_mu_B": 0, "new_bonds_angstrom": {"Si102–H238": 1.48, "Si104–H237": 1.48}}, {"eV_higher": 0.33, "net_spin_moment_mu_B": 2, "new_bonds_angstrom": {"Si82–H238": 1.49, "Si104–H237": 1.49}}], "r²SCAN": [{"eV_higher": 0.12, "net_spin_moment_mu_B": 0, "new_bonds_angstrom": {"Si102–H238": 1.48, "Si104–H237": 1.48}}, {"eV_higher": 0.25, "net_spin_moment_mu_B": 2, "new_bonds_angstrom": {"Si82–H238": 1.49, "Si104–H237": 1.49}}, {"eV_higher": 0.29, "net_spin_moment_mu_B": 2, "new_bonds_angstrom": {"Si102–H238": 1.48, "Si104–H237": 1.49}}, {"eV_higher": 0.4, "net_spin_moment_mu_B": 0, "new_bonds_angstrom": {"Si82–H238": 1.48, "Si104–H237": 1.48}}, {"eV_higher": 0.48, "net_spin_moment_mu_B": 0, "new_bonds_angstrom": {"Si82–H238": 1.48, "Si84–H237": 1.47}}]}, "charge −1": {"r²SCAN": [{"eV_higher": 0.18, "net_spin_moment_mu_B": 1, "new_bonds_angstrom": {"Si84–H237": 1.48, "Si102–H238": 1.5}}, {"eV_higher": 0.23, "net_spin_moment_mu_B": 1, "new_bonds_angstrom": {"Si82–H237": 1.49, "Si104–H238": 1.48}}, {"eV_higher": 0.28, "net_spin_moment_mu_B": 1, "new_bonds_angstrom": {"Si82–H238": 1.48, "Si84–H237": 1.48}}]}, "charge −2": {"r²SCAN": [{"eV_higher": 0.04, "net_spin_moment_mu_B": 0, "new_bonds_angstrom": {"Si84–H237": 1.49, "Si102–H238": 1.51}}, {"eV_higher": 0.13, "net_spin_moment_mu_B": 0, "new_bonds_angstrom": {"Si84–H238": 1.49, "Si104–H237": 1.48}}, {"eV_higher": 0.29, "net_spin_moment_mu_B": 0, "new_bonds_angstrom": {"Si82–H238": 1.48, "Si84–H237": 1.48}}]}}, "charges_tried_and_not_held_with_the_passivant": {"r²SCAN": {"+3": "a hole lay in the stack's own filled states, wholly or in part"}}, "run_times": ["r²SCAN relaxation in our DFT code, 93 runs (235 to 237 atoms): 60 to 2,539 s each on 16 vCPUs (AMD EPYC, AMD EPYC 9755, AMD EPYC 9R45, Intel Xeon, Intel Xeon 6975P-C).", "search of the defect's forms with the learned potential PET-MAD, 6 runs (235 to 237 atoms): 226 to 343 s each on 16 vCPUs (AMD EPYC, Intel Xeon).", "r²SCAN single point with a search for lower states in our DFT code, 11 runs (235 to 237 atoms): 93 to 766 s each on 16 vCPUs (AMD EPYC, Intel Xeon).", "r²SCAN rough single points on the proposed forms in our DFT code, 14 runs (235 to 237 atoms): 59 to 387 s each on 16 vCPUs (AMD EPYC, Intel Xeon, Intel Xeon 6975P-C).", "relaxations with a learned potential, and not DFT, 28 runs (235 to 237 atoms): 5 to 19 s each on one shared H100.", "HSE06 relaxation in our DFT code, 4 runs (236 to 237 atoms): 244 to 1,183 s each on 16 vCPUs (AMD EPYC, Intel Xeon).", "HSE06 single point with a search for lower states in our DFT code (236 atoms): 29 s on one H200.", "HSE06 relaxation in our DFT code, 20 runs (235 to 237 atoms): 16 to 34 s each on one H100.", "HSE06 single point with a search for lower states in our DFT code, 12 runs (235 to 237 atoms): 30 to 45 s each on one H100.", "r²SCAN relaxation in our DFT code, 45 runs (237 atoms): 10 to 42 s each on one H100.", "r²SCAN single point with a search for lower states in our DFT code, 6 runs (237 atoms): 11 to 33 s each on one H100.", "HISS single point with a search for lower states in our DFT code, 11 runs (235 to 237 atoms): 44 to 80 s each on one H100.", "HISS single point with a search for lower states in our DFT code (236 atoms): 48 s on one H200.", "TASK single point with a search for lower states in our DFT code, 11 runs (235 to 237 atoms): 11 to 25 s each on one H100.", "TASK single point with a search for lower states in our DFT code (236 atoms): 90 s on 16 vCPUs (AMD EPYC).", "r²SCAN displacements of hydrogen in our DFT code (237 atoms): 1,016 s on 16 vCPUs (Intel Xeon Platinum 8375C).", "HSE06 single point with a search for lower states in our DFT code, 3 runs (237 atoms): 713 to 1,080 s each on 32 vCPUs (Intel Xeon)."]}